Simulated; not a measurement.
{"film": "amorphous In–Ga–Zn oxide (In:Ga:Zn = 1:1:4)", "defect": "an oxygen vacancy", "method": "Plane-wave PAW DFT in VASP 6.6.1, with the potentials In_d, Ga_d_GW, Zn, O and H, at 450 eV, in a periodic amorphous cell of about 72 metal atoms, made self-consistent at the one k-point (¼, ¼, ¼). Each run begins with a rough one in PBEsol, which in a charged cell gives a BRMIX warning, as it starts from neutral atoms. Every run is a single point at a structure that r²SCAN relaxed in our DFT code, in a cell that a learned potential had quenched. A defect's structure is a minimum from a search about one site. It needn't be the lowest there, nor its charge the stable one. The cell has one defect for about 100 O, and a uniform background cancels any charge. Its O are matched to the perfect film's by the least movement, which also names any vacant site, and a distance from the defect is from the nearest of that site and its H. The O K edge is the absorption of X-rays by one O's 1s electron, in the dipole approximation, as the mean of three polarisations. The cell is made self-consistent, without spin, with a whole 1s electron or half of one taken from that O and from the cell, in the meta-GGA r²SCAN or LAK. With that density held, the empty levels are found at four special k-points. A line's energy is its level, plus the cost in total energy of the whole hole in the same functional, plus one constant for each method, which puts crystalline ZnO's highest peak at 537.6 eV, the median of seven published spectra, which span 1.1 eV. Lines are Gaussians, 1 eV wide at half height, and there are no vibrations or excitations of a second electron. Everything is for 528 to 548 eV. The edge is where the cross-section first reaches 0.25 Mb, the mean energy is weighted by it, and a peak is a maximum that stands out by 3% of the highest. An initial-state shift is the depth of r²SCAN's 1s level with no hole, less the mean in the perfect cell. For that, the levels of the half of the atoms that lie furthest from the defect are aligned with the perfect cell's. The O is the hydroxyl's, or at a vacancy the one within 4 Å whose level the vacancy changes most, up or down. It's compared with the O at the same site of the perfect film. A film's spectrum would be the mean over all its O. The initial-state shifts aren't corrected for the charged defect's periodic images or background. In, Ga and Zn count as bonded to O within 2.65, 2.35 and 2.5 Å, and to H within 2.45, 2.2 and 2.25, and H to O within 1.3.", "film's_making": "The film is modelled by 6 cubic, periodic and stoichiometric cells of 156 atoms, with no surface and no hydrogen of their own. A learned potential cooled each from a melt, at 10 K/ps from 1,900 to 700 K, at no pressure. 2 more of this film's cells were dropped for beginning to crystallise. r²SCAN relaxed the cells to zero pressure, though a cube keeps a shear stress of about 1 GPa, and aged them: it put a vacancy (neutral, and +2) or a proton at each O, or a hydride beside each metal atom, relaxed, undid that and relaxed again, and kept any form that was over 0.04 eV lower with no O–O or metal–metal bond. A wider search can still find lower ones. A sputtered or ALD film isn't made so, and its structure may differ.", "known_errors": "At three sites in r²SCAN with a whole hole, a 3×3×3 mesh in place of the four k-points changed the cross-section by 1% on average, and moved the edge and peaks by at most 0.1 eV, though a faint peak can come or go. No larger cell was tried, and no second code has repeated a spectrum.", "lab_check": "Six measured peaks of crystalline β-Ga₂O₃, In₂O₃ and Mg(OH)₂ were compared with our nearest ones. On the scale that we had fixed beforehand, from the highest peaks of ZnO and MgO, r²SCAN's with a whole hole were 1.0 eV off on average, or 30% of the peaks' spacing, which misses our bar of 15%. That matched different peaks of MgO, so after seeing the spectra we set the scale here on ZnO alone. On it the miss is 0.5 eV (15%) with a whole hole in either functional, which is no fresh test. Half a hole does as well on the oxides, but gives no separate first peak in the hydroxide. The heights weren't checked, and we found no measured spectrum of a film like these or of a defect.", "series": "O K edges: oxygen vacancies in amorphous In–Ga–Zn oxide (In:Ga:Zn = 1:1:4)", "cell": {"name": "cell 2, site 146", "atoms_with_no_defect": "In12 Ga12 Zn48 O84", "side_Å": 12.43, "film's_density_g/cm³": 5.7}, "charge": "+2", "metals_about_the_vacant_site_in_the_perfect_film": "InGaZn", "atoms_within_4_Å_of_the_defect_or_described_below,_by_their_numbers_in_this_cell,_xyz_in_Å": "the vacant site: 0.00 0.00 0.00; In 5: 1.73 -1.32 -0.72; O 122: 0.93 0.08 -2.11; Zn 33: 0.35 1.83 -1.61; O 127: -2.07 0.39 1.73; Ga 20: -0.50 1.15 2.44; O 128: 1.15 0.36 2.47; O 130: -1.62 1.77 -1.36; O 123: 1.36 -2.24 1.22; O 136: -0.85 2.68 1.49; O 141: 1.42 2.92 -0.34; O 117: 3.30 0.07 -0.36; O 109: -1.50 -2.94 0.56; In 9: -2.40 -1.65 1.84; In 10: -2.80 2.03 0.55; Zn 54: 0.96 -1.56 2.99; Zn 24: 3.04 1.90 0.18; O 115: 1.05 -2.86 -1.97; In 11: -2.34 0.48 -2.88; Zn 49: -0.75 -2.86 -2.46; O 72: -0.98 -1.66 3.37; Ga 16: 0.20 3.92 0.69", "about_this_form": ["The perfect film here is a lower form of the cell, to which the search for this defect led."], "O": "atom 122", "is": "the most changed O within 4 Å", "neighbours_(and_how_many_O_each_metal_has)": "Ga at 1.89 Å (4 O), Zn at 1.91 Å (4 O), In at 2.13 Å (5 O)", "from_the_defect_Å": 2.3, "in_the_perfect_film": "Ga at 1.83 Å (4 O), Zn at 1.92 Å (4 O), In at 2.28 Å (6 O)", "moved_from_there_Å": 0.55, "initial-state_shift_in_r²SCAN_eV": 0.11, "of_which_the_change_from_the_perfect_film_eV": 0.77, "absorption_in_the_perfect_film": {"cross-section_in_Mb_at_every_0.5_eV_from_528_eV": {"r²SCAN, whole hole": "0.00 0.00 0.00 0.00 0.01 0.03 0.07 0.17 0.34 0.48 0.63 0.89 1.04 0.96 0.79 0.79 0.87 0.79 0.66 0.64 0.65 0.66 0.64 0.57 0.55 0.56 0.50 0.44 0.42 0.39 0.37 0.39 0.40 0.38 0.36 0.35 0.35 0.35 0.37 0.37 0.36", "r²SCAN, half a hole": "0.00 0.00 0.00 0.01 0.03 0.06 0.13 0.24 0.33 0.40 0.55 0.79 0.98 0.97 0.92 0.99 0.98 0.86 0.77 0.75 0.80 0.85 0.80 0.74 0.77 0.75 0.65 0.58 0.51 0.45 0.48 0.50 0.46 0.43 0.42 0.41 0.41 0.42 0.41 0.41 0.41", "LAK, whole hole": "0.00 0.00 0.00 0.00 0.01 0.03 0.08 0.18 0.35 0.49 0.64 0.90 1.03 0.93 0.77 0.77 0.84 0.76 0.64 0.60 0.61 0.61 0.61 0.55 0.53 0.54 0.49 0.43 0.41 0.39 0.37 0.38 0.40 0.38 0.36 0.34 0.34 0.35 0.36 0.36 0.36"}, "peaks_in_eV_(and_Mb)": {"r²SCAN, whole hole": "534.0 (1.05), 536.0 (0.87), 543.8 (0.41)", "r²SCAN, half a hole": "534.2 (1.00), 535.7 (1.01), 538.5 (0.85), 540.2 (0.78), 543.3 (0.50)", "LAK, whole hole": "534.0 (1.03), 536.0 (0.84), 543.9 (0.40)"}, "edge_eV": {"r²SCAN, whole hole": 531.74, "r²SCAN, half a hole": 531.55, "LAK, whole hole": 531.72}, "mean_energy_eV": {"r²SCAN, whole hole": 538.53, "r²SCAN, half a hole": 538.77, "LAK, whole hole": 538.51}}, "absorption_with_the_defect": {"cross-section_in_Mb_at_every_0.5_eV_from_528_eV": {"r²SCAN, whole hole": "0.00 0.00 0.00 0.00 0.00 0.02 0.08 0.21 0.37 0.53 0.67 0.80 0.97 0.99 0.86 0.73 0.71 0.76 0.75 0.68 0.63 0.65 0.66 0.60 0.51 0.47 0.49 0.50 0.46 0.43 0.41 0.41 0.44 0.47 0.45 0.39 0.34 0.32 0.34 0.37 0.36", "r²SCAN, half a hole": "0.00 0.00 0.00 0.00 0.01 0.05 0.14 0.30 0.45 0.52 0.55 0.66 0.84 0.98 0.94 0.87 0.88 0.91 0.90 0.83 0.80 0.84 0.86 0.74 0.63 0.61 0.63 0.59 0.57 0.56 0.53 0.52 0.56 0.56 0.50 0.43 0.38 0.39 0.43 0.43 0.39", "LAK, whole hole": "0.00 0.00 0.00 0.00 0.01 0.04 0.12 0.24 0.40 0.57 0.70 0.79 0.92 0.93 0.80 0.68 0.67 0.74 0.74 0.68 0.63 0.63 0.63 0.58 0.49 0.46 0.47 0.47 0.44 0.42 0.42 0.42 0.44 0.46 0.42 0.37 0.32 0.31 0.33 0.36 0.35"}, "peaks_in_eV_(and_Mb)": {"r²SCAN, whole hole": "534.3 (1.01), 536.6 (0.77), 544.6 (0.47)", "r²SCAN, half a hole": "534.6 (0.99), 536.6 (0.92), 538.8 (0.87), 544.2 (0.57), 547.2 (0.44)", "LAK, whole hole": "534.2 (0.95), 536.7 (0.75), 544.5 (0.46)"}, "edge_eV": {"r²SCAN, whole hole": 531.63, "r²SCAN, half a hole": 531.37, "LAK, whole hole": 531.53}, "mean_energy_eV": {"r²SCAN, whole hole": 538.62, "r²SCAN, half a hole": 538.87, "LAK, whole hole": 538.55}}, "change_from_the_perfect_film_eV": {"edge": {"r²SCAN, whole hole": -0.11, "r²SCAN, half a hole": -0.18, "LAK, whole hole": -0.19}, "mean energy": {"r²SCAN, whole hole": 0.08, "r²SCAN, half a hole": 0.1, "LAK, whole hole": 0.04}}, "run_times": ["r²SCAN ground state, with core levels and field gradients, in VASP, 2 runs (155 to 156 atoms): 502 to 556 s each on 16 vCPUs (AMD EPYC).", "r²SCAN single point with a core hole, and its absorption at that density, in VASP, 2 runs (155 to 156 atoms): 1,466 to 2,004 s each on 16 vCPUs (AMD EPYC).", "r²SCAN single point with half a core hole, and its absorption at that density, in VASP, 2 runs (155 to 156 atoms): 1,737 to 2,057 s each on 16 vCPUs (AMD EPYC, Intel Xeon).", "LAK single point with a core hole, and its absorption at that density, in VASP, 2 runs (155 to 156 atoms): 1,269 to 1,500 s each on 16 vCPUs (AMD EPYC, Intel Xeon).", "LAK ground state, with core levels and field gradients, in VASP, 2 runs (155 to 156 atoms): 670 to 688 s each on 16 vCPUs (AMD EPYC, Intel Xeon)."]}